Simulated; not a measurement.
{"formula": "La2MnCdAs2O2", "space_group": "P-4m2", "property": "refractive index and optical absorption", "method": {"name": "r²SCAN by independent particles, moved to HSE06's gap, without excitons, local fields, phonons or spin–orbit coupling", "program": "dft", "known_error": "We have no test on magnets, and in our tests on 54 other crystals with direct gaps over 1.2 eV, it missed the refractive index measured below the gap by 3% on average."}, "notes": ["In a magnet one shift for all transitions is crude, and those within an ion's own shell, which colour many such crystals, are missing. r²SCAN misplaces the f levels of La, so the transitions from or to them are unreliable.", "The onsets share the error of HSE06's gap. In our tests on eight chalcogenides of divalent manganese, HSE06 missed the measured gap by 0.3 eV on average, and was about 1 eV too narrow in the one oxide.", "The remaining notes are on the crystal's structure and ground state.", "r²SCAN can choose the wrong magnetic order, or give one to a crystal that really has none."], "caution": "Some of these results are doubtful; see the notes after them.", "values": {"refractive_index_at_long_wavelengths": 2.97, "electronic_permittivity": 8.81, "refractive_index_at_589_nm": 3.57, "refractive_index_at_589_nm_by_polarisation": {"across c": 3.69, "along c": 3.32}, "birefringence_at_long_wavelengths": 0.172, "birefringence_at_589_nm": 0.371, "abbe_number": null, "onset_of_direct_absorption_at_1_per_μm_eV": 1.95, "onset_above_band_gap_eV": 0.11, "onset_of_direct_absorption_at_10_per_μm_eV": 2.34, "direct_absorption_at_589_nm_per_μm": 0.92, "efficiency_of_an_ideal_solar_cell_0.5_μm_thick_by_direct_absorption_percent": 20.3}, "structure": {"cell": {"a": 4.178, "c": 9.215}, "sites": [["La", "2g", 0, 0.5, 0.3723], ["Mn", "1a", 0, 0, 0], ["Cd", "1b", 0.5, 0.5, 0], ["As", "2g", 0, 0.5, 0.8208], ["O", "1c", 0.5, 0.5, 0.5], ["O", "1d", 0, 0, 0.5]], "relaxed_in": "r²SCAN", "starting_structure": "a calculated one from the Open Quantum Materials Database"}, "ground_state": {"method": "r²SCAN", "program": "dft", "energy_above_hull_meV_per_atom": 21, "magnetic_order": "antiferromagnetic"}, "notes_on_the_results": {"notes": ["Every transition is moved up by 0.34 eV, which makes the least direct gap 1.84 eV, as in HSE06. That is also its band gap.", "The transition across r²SCAN's least direct gap is weak: its Kane energy 2|p|²/m is 0.42 eV, as a mean over polarisations (0.62 across c and 0.00 along c). That is summed over the 2 transitions within about 0.03 eV of the lowest. The first transition at that point whose mean Kane energy is 1 eV or more lies 0.98 eV higher.", "Some polarisation reaches 1 per μm at 1.91 eV, and at 2.26 eV all of them do, a spread of 0.35 eV. By axis, it is first reached at 1.91 eV across c and 2.26 eV along c. In between, the strongest absorption falls back to 0.63 per μm, at 2.19 eV.", "Up to 9 eV, the mean ε₂, smoothed by 0.1 eV, has peaks of 11 at 4.0 eV, 9.2 at 5.0 eV and 8.9 at 6.4 eV.", "Light of 589 nm lies above the direct gap, so the index there is the real part of a complex one, which we haven't tested and which can change fast with the wavelength. The mean index rises by 0.4950 from 656 to 486 nm, for an Abbe number of 5.2, which doesn't count, since the crystal absorbs at or near those wavelengths.", "Sunlight (AM1.5G) offers 18.5 mA/cm² above the band gap of 1.84 eV, of which a film 500 nm thick on a mirror, with no reflection at its front, absorbs 14.4. With only the radiative loss of a perfect absorber with that gap, a film's efficiency would be 20.3%.", "The remaining notes are on the crystal's structure and ground state.", "Without a U, the gap in r²SCAN of a compound with moments on an open d shell can be several times too narrow."]}, "run_times": {"this_property": ["HSE06 single point with band energies (16 atoms, 32 k-points, bands at 2 k-points, spin-polarised): 70 s on 16 vCPUs (Intel Xeon).", "PBEsol+U single point (16 atoms, 9 k-points, spin-polarised): 6 s on 4 vCPUs (Intel Xeon).", "HSE06 single point (16 atoms, 32 k-points, spin-polarised): 51 s on 16 vCPUs (Intel Xeon).", "r²SCAN single point with independent-particle optics (16 atoms, 147 k-points, 219 bands, k·p interpolation between the k-points, spin-polarised): 92 s on 16 vCPUs (Intel Xeon).", "r²SCAN single point with independent-particle optics (16 atoms, 147 k-points, 1 k-point for the optics, 81 empty bands, spin-polarised): 62 s on 16 vCPUs (Intel Xeon).", "Together these used 74 vCPU-minutes."]}}